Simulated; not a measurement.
{"formula": "Ca2Pt3O8", "space_group": "C2/m", "property": "effective masses", "method": {"name": "r²SCAN without spin–orbit coupling or phonons, as the bare bands' conductivity masses, averaged over each edge's carriers at 300 K", "program": "The DFT code and BoltzTraP2 26.3.1"}, "notes": ["A carrier's mass is the harmonic mean over directions.", "The distance to the next band is the least at one k-point, among the states within 0.1 eV of the edge.", "Spin–orbit coupling on its heavy atoms can change the masses markedly.", "Coordinates of k are in the reciprocal axes of the conventional cell.", "The remaining notes are on the crystal's structure and ground state.", "In our tests on compounds of Rh, Ir, Pd, Pt or Au with oxygen or a halogen, the gap in r²SCAN was typically 30 to 50% narrower than HSE06's, which may itself be too wide."], "caution": "Some of these results are doubtful; see the notes after them.", "values": {"electron_mass_mₑ": 2.1, "electron_masses_by_direction_mₑ": {"along b": 1.2, "at 16° from a": 2.6, "at 16° from the normal to the ab plane": 6.1}, "electron_density_of_states_mass_mₑ": 4.1, "effective_density_of_conduction_states_at_300_K_per_cm3": 2.1e+20, "conduction_bottom_at": "near k = (0.01, 0.4, −0.5)", "distance_to_the_next_conduction_band_eV": 0.37, "hole_mass_mₑ": 5.4, "hole_masses_by_direction_mₑ": {"at 12° from the normal to the bc plane": 4.4, "along b": 5.6, "at 12° from c": 6.8}, "hole_density_of_states_mass_mₑ": 7.1, "effective_density_of_valence_states_at_300_K_per_cm3": 4.7e+20, "valence_top_at": "near k = (0.06, 0, −0.37)", "distance_to_the_next_valence_band_eV": 0.02}, "structure": {"cell": {"a": 11.018, "b": 6.231, "c": 5.289, "beta": 110.29}, "sites": [["Ca", "4i", 0.2812, 0, 0.8451], ["Pt", "2a", 0, 0, 0], ["Pt", "4h", 0, 0.2537, 0.5], ["O", "4i", 0.097, 0, 0.4056], ["O", "4i", 0.3989, 0, 0.5644], ["O", "8j", 0.1083, 0.223, 0.8951]], "relaxed_in": "r²SCAN", "starting_structure": "a calculated one from the Alexandria database"}, "ground_state": {"method": "r²SCAN", "program": "dft", "energy_above_hull_meV_per_atom": 19, "magnetic_order": "none"}, "notes_on_the_results": {"notes": ["The gap of these bands, 1.74 eV, is well under HSE06's with spin–orbit coupling, 3.21, so their edges may be other states than the real ones, or have other shapes.", "The remaining notes are on the crystal's structure and ground state.", "The crystal lies 19 meV per atom above another structure of this formula, a measured one (COD 1541069) in space group R-3m."], "on_the_method": {"known_error": "We have no test on bands as narrow as its holes', whose masses depend strongly on the functional, and whose real carriers often hop as small polarons."}}, "run_times": {"this_property": ["r²SCAN single point with band energies, 5 runs (13 atoms, 60 k-points): from 8 s (bands at 95 k-points) to 18 s (bands at 320 k-points) on 16 vCPUs (AMD EPYC), summing to 59 s.", "r²SCAN single point with band energies (13 atoms, 60 k-points, bands at 2 k-points): 9 s on 4 vCPUs (AMD EPYC).", "BoltzTraP2, band interpolation and Boltzmann transport (13 atoms, 5 bands, 604 irreducible k-points): 8 s on 4 vCPUs (AMD EPYC).", "Together these used 17 vCPU-minutes."]}}